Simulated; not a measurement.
{"property": "capture of carriers at a defect's level", "host": "4H-SiC", "formula": "SiC", "space_group": "P6_3mc", "defect": "F on a site of C next to vanadium (V, which isn't a vacancy) on a site of Si", "symbol": "F_C–V_Si", "level": "(+1/0)", "lies_on": "the hexagonal site of Si and the quasi-cubic site of C", "method": "Every value is calculated by DFT, and not measured, in our plane-wave PAW DFT code. Each is under its method's name: the screened hybrid HSE06; DD-r²SCAN, which is r²SCAN with a share of 1/ε∞ = 0.151 of unscreened exact exchange; the middle-range hybrid HISS; or plain r²SCAN, whose gap is too narrow. The cell has 160 sites, on r²SCAN's lattice, with a shifted 2×2×2 k-mesh and smooth cutoffs centred on 510 eV (HSE06 and HISS) and 570 eV (DD-r²SCAN and r²SCAN). Each charge's start came from a search of many sites, shapes and spins in r²SCAN and HSE06, on an earlier build. HSE06 relaxed those starts. To find two states that a downhill path joins, one charge's structure is then given the other charge and relaxed. Each method relaxed both states at those spins, and followed each along the line through the minima, with closed shells kept unpolarised. Lower electronic states were searched for at both minima's structures, and not at the other points. The points take a looser SCF tolerance than the default, which moved a test's energy by under 0.2 meV. Where the carrier leaves its orbital on the defect, the difference of the two curves is extended as a straight line. Levels have Kumagai and Oba's correction (Phys. Rev. B 89, 195205), and count from that method's own band edges. The ions beyond the cell are added, as a second vibration that a point charge displaces, to the relaxation energies, Huang–Rhys factors, light, barriers and cross-sections. Cross-sections follow Alkauskas, Yan and Van de Walle (Phys. Rev. B 90, 075202), on each method's anharmonic curves. All take HSE06's electron–phonon coupling with the bands within 26 meV of the edge, uncorrected for the cell's charge, and a point charge's Sommerfeld factor at HSE06's harmonic mean mass. That analysis is by our own code. There is no spin–orbit coupling, dispersion term, vibrational entropy or narrowing of the gap by vibrations.", "lab_check": {"result": "This kind missed most of the marks that were set before it was compared with measurements. Only its levels passed. The figures are HSE06's, mostly for Si, Ge and GaN, and no gate oxide or silicon nitride was checked.", "levels": "Passed in HSE06 and DD-r²SCAN, and missed in the other two. 55 of 57 were found, and missed by 0.13 eV on average (10% of the gap), and by up to 0.67. DD-r²SCAN's missed by 0.13, HISS's by 0.18 and r²SCAN's by 0.28. Differences within a host missed by 0.14 eV, which is 90% of their mean size, though those over 0.2 eV had the right sign in 93% of pairs. The only three in oxides (Ga₂O₃ and ZnO) were all about 0.4 eV too shallow (34 to 71% of their depth). HSE06's gaps of GaN and AlN are 8% too narrow, and the other hybrids' 5 to 16% too wide. Oxides' gaps may be further off.", "relaxation_energies": "Missed. 20 were too large by 0.17 eV on average (53% of the measured mean), as an offset and not a factor, and the other hybrids' were larger still. In GaN about 0.07 eV of that comes from how the measured ones are defined. Changes within a host were good to 28%, and those over 0.1 eV had the right sign in 96% of pairs. Ten phonon energies were 37% too low, largely as they leave out the ions beyond the cell.", "light": "Missed. All 16 energies were too low, by 0.45 eV on average (17%; DD-r²SCAN's missed by 12% and HISS's by 11%) and by up to 1.3 in ZnO, though changes over 0.2 eV within a host all had the right sign. Ten widths in GaN were within 11% on average, but their order was unreliable.", "cross_sections": "Missed badly. 30 of 44 got a value. The 16 that release under three times their relaxation energy were off by a median factor of 10, and by up to 10⁵. The other 14 were off by a median factor of about 6,000, and by up to 10¹⁰ or more, nearly all too low, as were all 7 at attractive centres.", "barriers": "Missed. The cross-sections' own had a value for only 11, which missed by 0.02 eV on average, or as much as their size. Of the 16 classical barriers on the curves, 8 were under 0.1 eV, and the rest were 0.12 to 2.3 eV. So a high barrier or a small cross-section here doesn't show that the real capture is slow."}, "known_error": "A random sample, of 69 levels of 25 defects, was repeated in HSE06 in a cell about twice as large, at one k-point. In gaps over 2 eV the levels moved by 0.3% of the gap on average, the relaxation energies by 1.5% of their mean and the barriers by 5% of theirs. In narrower gaps those were 1.3%, 7% and 27%, the last mostly in a few cases. Cross-sections typically moved under twofold, but at worst by over 10⁵ (in Ge). By the later, fuller set of those repeats, about one in nine distances between the minima, and one in seven Huang–Rhys factors, moved by 10% or more. Searching 26 crossings in all coordinates changed their barriers by about 20% of their mean, and lowered 5 by over 0.1 eV. In a small cell, VASP's HSE06 repeated 172 sums of the two relaxation energies to 0.3% of their mean in the wider gaps, and to 0.5% in the narrower. In one more it ended in another electronic state, and was 55% higher. A barrier that rests on an extended curve is rough. Searching 61 defects again, with three times the random moves, found a lower state at 7 of their 183 stable charges (4%).", "definitions": "Q is the mass-weighted distance along the straight line from the higher charge's minimum (x = 0) to the lower's (x = 1). A charge's relaxation energy is its energy at the other's structure above its own minimum. Its phonon energy is from the cell's curvature along Q about that minimum, and its Huang–Rhys factor counts the phonons in its relaxation. A barrier on the curves is the least classical energy at which the two states meet, with the carrier at its band's edge. Tunnelling or a crossing off the line can make a real activation energy far lower, and a repulsive centre's field adds to it. Marcus's is (released − λ)²/4λ, for the mean relaxation energy λ, where the two are within twofold. A capture is inverted if it releases more than the final charge's relaxation energy. Light's energies are vertical ones, between the level and that band's edge. They're given where they lie in the gap and both charges keep the carrier on the defect, and don't show that it glows. A width is at half height, for a Gaussian. It takes one vibration along the line for all those in the cell, and so is narrower than they would give wherever soft and stiff ones both take part. A cross-section is for direct capture by many phonons alone, into one final structure, and is the coefficient over √(3kT/m), with the density-of-states mass. It leaves out capture through excited or hydrogen-like states, other vibrations, Auger capture and light, so a real one can be far larger. The carrier is taken to be in its band, though many oxides trap holes by themselves. A host's atom between the sites, with an empty site beside it, has sometimes just swung aside by about 1 Å, with its bonds whole. A small v is a vacancy.", "notes_with_values_in_HSE06_unless_they_name_another_method": ["Some of these results are doubtful; see the notes after them."], "band_gap_eV": {"HSE06": 3.14, "DD-r²SCAN": 3.5, "HISS": 3.68, "r²SCAN": 2.61}, "level_above_valence_band_eV": {"HSE06": 1.43, "DD-r²SCAN": 1.7, "HISS": 1.9, "r²SCAN": 1.12}, "distance_between_the_minima_u½Å": {"HSE06": 3.06, "DD-r²SCAN": 5.22, "HISS": 5.31, "r²SCAN": 2.78}, "longest_move_of_an_atom_Å": {"HSE06": 0.38, "DD-r²SCAN": 0.89, "HISS": 0.91, "r²SCAN": 0.36}, "part_of_each_relaxation_energy_from_ions_beyond_the_cell_eV": 0.09, "states": [{"charge": 1, "net_spin_μB": 1, "structure_in_HSE06": "One F lies 0.56 Å from a 4-fold site of C, with 1 Si at 1.70 Å and 1 V at 2.02 Å. One V lies on a 4-fold site of Si, with 3 C at 2.00 to 2.01 Å and 1 F at 2.02 Å. Those two atoms are 2.02 Å apart.", "relaxation_energy_eV": {"HSE06": 0.68, "DD-r²SCAN": 0.84, "HISS": 1.2, "r²SCAN": 0.47}, "phonon_energy_meV": {"HSE06": 26, "DD-r²SCAN": 34, "HISS": 36, "r²SCAN": 24}, "Huang_Rhys_factor": {"HSE06": 24.0, "DD-r²SCAN": 23.0, "HISS": 32.0, "r²SCAN": 16.0}}, {"charge": 0, "net_spin_μB": 2, "structure_in_HSE06": "One F lies 0.85 Å from a 4-fold site of C, with 1 Si at 1.64 Å and 1 V at 1.95 Å. One V lies on a 4-fold site of Si, with 1 F at 1.95 Å and 3 C at 1.99 to 2.01 Å. Those two atoms are 1.95 Å apart.", "relaxation_energy_eV": {"HSE06": 0.72, "DD-r²SCAN": 0.84, "HISS": 0.88, "r²SCAN": 0.57}, "phonon_energy_meV": {"HSE06": 30, "DD-r²SCAN": 33, "HISS": 35, "r²SCAN": 28}, "Huang_Rhys_factor": {"HSE06": 22.0, "DD-r²SCAN": 23.0, "HISS": 23.0, "r²SCAN": 18.0}}], "electron_capture": {"reaction": "F_C–V_Si(+1) + e⁻ → F_C–V_Si(0)", "centre": "attractive", "energy_released_eV": {"HSE06": 1.71, "DD-r²SCAN": 1.81, "HISS": 1.78, "r²SCAN": 1.49}, "barrier_rests_on_an_extended_curve_in": "HSE06 and r²SCAN", "barrier_on_the_curves_eV": {"HSE06": "0.7 to 1.4, by where the extension begins", "DD-r²SCAN": "not found, as the level stops moving", "HISS": "not found, as the level stops moving", "r²SCAN": "0.7 to 1.3, by where the extension begins"}, "Marcus's_barrier_eV": {"HSE06": 0.36, "DD-r²SCAN": 0.28, "HISS": 0.13, "r²SCAN": 0.46}, "emitted_light_eV": {"HSE06": 0.99, "DD-r²SCAN": 0.97, "HISS": 0.9, "r²SCAN": 0.92}, "its_width_at_0_K_eV": {"HSE06": 0.31, "r²SCAN": 0.3}, "absorbed_light_that_frees_the_carrier_eV": {"HSE06": 2.39, "DD-r²SCAN": 2.64, "HISS": 2.98, "r²SCAN": 1.96}, "no_cross_section": "The curves give none."}, "hole_capture": {"reaction": "F_C–V_Si(0) + h⁺ → F_C–V_Si(+1)", "centre": "neutral", "energy_released_eV": {"HSE06": 1.43, "DD-r²SCAN": 1.7, "HISS": 1.9, "r²SCAN": 1.12}, "barrier_rests_on_an_extended_curve_in": "HSE06, HISS and r²SCAN", "barrier_on_the_curves_eV": {"DD-r²SCAN": "not found, as the level stops moving", "HISS": "0.2 to 0.4, by where the extension begins"}, "Marcus's_barrier_eV": {"HSE06": 0.19, "DD-r²SCAN": 0.22, "HISS": 0.18, "r²SCAN": 0.17}, "emitted_light_eV": {"HSE06": 0.75, "DD-r²SCAN": 0.86, "HISS": 0.7, "r²SCAN": 0.65}, "its_width_at_0_K_eV": {"DD-r²SCAN": 0.27, "HISS": 0.34, "r²SCAN": 0.28}, "absorbed_light_that_frees_the_carrier_eV": {"HSE06": 2.15, "DD-r²SCAN": 2.53, "HISS": 2.78, "r²SCAN": 1.68}, "direct_multiphonon_cross_section_at_300_K_cm²": {"HSE06": 2.3e-16, "r²SCAN": 1.9e-17}, "in_HSE06": {"coupling_eV_per_u½Å": 0.025, "coupling_taken_at": "F_C–V_Si(+1)", "Sommerfeld_factor_at_300_K": 1.0, "coefficient_at_300_K_cm³_per_s": 2.1e-09, "cross_section_cm²": {"150 K": 1.5e-16, "450 K": 4e-16}, "its_activation_energy_near_300_K_eV": 0.03}}, "agreement_between_methods": {"the_level_lies": {"in the gap's lower half": "HSE06, DD-r²SCAN and r²SCAN", "in the gap's upper half": "HISS"}, "the_electron's_capture_is": {"inverted": "HSE06, DD-r²SCAN, HISS and r²SCAN"}, "the_hole's_capture_is": {"inverted": "HSE06, DD-r²SCAN, HISS and r²SCAN"}, "range_of_λ_among_the_hybrids_as_percent_of_its_mean": 40}, "atoms_in_HSE06": {"orbital_that_takes_the_carrier": "By Löwdin's projections at x = 0.5 and one k-point, which can make like atoms differ, it has 27% on Si3 (mostly p), 26% on Si2 (mostly p) and 9% on V1 (mostly d), and 6% on the half of the atoms that is furthest from the defect.", "columns": "atom | place at x = 0, in Å from the defect's middle | move to x = 1, in Å | moments at x = 0 and 1, in μB | Bader charges likewise", "nearest_atoms": ["F1 | 0.71 -0.41 -0.59 | -0.30 0.17 -0.17 | -0.04 0.04 | -0.96 -0.94", "V1 | -0.71 0.41 0.59 | -0.05 0.03 0.05 | 1.73 1.76 | 1.54 1.55", "Si1 | 0.77 -0.44 -2.30 | -0.04 0.02 -0.07 | -0.01 0.00 | 2.98 2.99", "C1 | -0.74 0.43 2.60 | 0.01 -0.01 0.04 | 0.00 0.00 | -2.65 -2.67", "C2 | -2.36 -0.50 -0.08 | -0.02 0.01 -0.01 | 0.00 0.01 | -2.63 -2.63", "C3 | -0.74 2.30 -0.08 | -0.01 0.01 -0.01 | 0.00 0.01 | -2.63 -2.63", "Si2 | 0.81 -2.45 0.73 | 0.12 0.27 0.00 | -0.19 0.02 | 2.51 2.13", "Si3 | 2.53 0.52 0.73 | -0.17 -0.23 0.00 | -0.20 0.02 | 2.50 2.12", "C4 | -0.74 -3.10 -0.04 | 0.06 0.08 0.01 | -0.01 0.00 | -2.84 -2.78", "C5 | 2.31 2.19 -0.04 | -0.03 -0.10 0.01 | -0.01 0.00 | -2.84 -2.79", "C6 | 2.34 -3.11 -0.04 | 0.02 0.00 0.01 | -0.02 0.00 | -2.86 -2.86", "C7 | 3.87 -0.47 -0.04 | 0.02 -0.02 0.01 | -0.02 0.00 | -2.86 -2.86"]}, "curves_in_HSE06": {"columns": "x | Q in u½Å | the cell's energy in eV above its own minimum, of F_C–V_Si(+1) | of F_C–V_Si(0). Brackets mark a point that the curve leaves out, as one charge's electrons are changing their state there or before it, and a dash one that wasn't obtained.", "points": ["-1.74 | -5.34 | 2.628 | –", "-1.36 | -4.17 | 1.464 | (2.449)", "-0.93 | -2.85 | 0.621 | (1.624)", "-0.43 | -1.32 | 0.129 | 1.024", "0.00 | 0.00 | 0.000 | 0.630", "0.25 | 0.77 | 0.047 | 0.404", "0.50 | 1.53 | 0.189 | 0.203", "0.75 | 2.30 | 0.408 | 0.057", "1.00 | 3.06 | (0.593) | 0.000", "1.40 | 4.30 | (0.955) | 0.192", "1.70 | 5.19 | (1.459) | 0.638", "1.99 | 6.09 | – | 1.446", "2.26 | 6.92 | – | 2.663"]}, "host_crystal": {"primitive_cell_Å": ["3.0779 0.0000 0.0000", "-1.5390 2.6655 0.0000", "0.0000 0.0000 10.0772"], "supercell_matrix": [[0, 4, 0], [2, -1, -1], [-5, -2, 0]], "nearest_image_Å": 12.3, "means_over_directions_in_r²SCAN": {"optical_permittivity": 6.64, "static_permittivity": 10.0, "mean_longitudinal_optical_phonon_meV": 121}, "masses_of_one_band_and_valley_in_HSE06": {"electron": {"density_of_states": 0.35, "harmonic_mean": 0.34}, "hole": {"density_of_states": 1.6, "harmonic_mean": 0.68}}}, "notes_on_the_results": {"notes_with_values_in_HSE06_unless_they_name_another_method": ["This F_C–V_Si(+1) lies 0.12 eV above the lowest that was found at that charge, which lies on the hexagonal site of C and the quasi-cubic site of Si. The level between the two charges' lowest states, which needs a change of site, is at 1.55 eV from the valence band's edge.", "F_C–V_Si(+1) is never the lowest charge (a negative U), by at least 0.01 eV: +2 and 0 are equal at 1.56 eV from the valence band's edge, though their lowest states and its own aren't all on one kind of site.", "F_C–V_Si(+1) has opposed moments, and may be a broken-symmetry stand-in for its true spin state.", "In HSE06 the carrier changes its orbital on the defect between the minima. The curves keep to one orbital, so barriers beyond that change are less sure.", "In DD-r²SCAN and HISS an atom ended over 0.25 Å from its start, so the values are for another structure than HSE06's.", "In DD-r²SCAN and HISS the level stops moving along the line before it reaches the conduction band. An excited state, which an extended curve may follow, or other motions could still take it there, so this doesn't show that electrons are captured slowly.", "In DD-r²SCAN the level stops moving along the line before it reaches the valence band. An excited state, which an extended curve may follow, or other motions could still take it there, so this doesn't show that holes are captured slowly.", "In DD-r²SCAN the carrier moves to other atoms on the way to the valence band, and the curves follow it. Its first orbital might still reach the band.", "In DD-r²SCAN and HISS an atom moves by over 0.6 Å, so one straight vibration describes the change only roughly."]}, "run_times": ["HSE06 relaxation and search for lower electronic states in our DFT code, 4 runs (160 atoms): 37 to 77 s each on one H100.", "HSE06 in our DFT code: both charges' relaxations, the points of both curves, and the searches for lower electronic states (160 atoms): 370 s on one H100.", "HSE06 relaxation of the perfect supercell, and band edges in the primitive cell, in our DFT code (160 atoms): 17 s on one H200.", "HSE06 electron–phonon couplings with the band edges in our DFT code (160 atoms): 209 s on one H100.", "DD-r²SCAN in our DFT code: both charges' relaxations, the points of both curves, and the searches for lower electronic states (160 atoms): 694 s on one H100.", "DD-r²SCAN relaxation of the perfect supercell, and band edges in the primitive cell, in our DFT code (160 atoms): 17 s on one H200.", "HISS in our DFT code: both charges' relaxations, the points of both curves, and the searches for lower electronic states (160 atoms): 584 s on one H100.", "HISS relaxation of the perfect supercell, and band edges in the primitive cell, in our DFT code (160 atoms): 24 s on one H200.", "r²SCAN in our DFT code: both charges' relaxations, the points of both curves, and the searches for lower electronic states (160 atoms): 2,404 s on 32 vCPUs (AMD EPYC 9755).", "r²SCAN relaxation of the perfect supercell, and band edges in the primitive cell, in our DFT code (160 atoms): 28 s on 32 vCPUs (AMD EPYC)."]}